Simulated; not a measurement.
{"formula": "HfPt3", "space_group": "P6_3/mmc", "property": "orbital make-up of the electronic states", "method": {"name": "r²SCAN, with Löwdin's projections of the states", "program": "our DFT code", "known_error": "In our tests on 61 crystals, our DFT code and VASP agreed within 0.05 eV on a centre and 1 point on a share nine times in ten, but another choice of orbitals often changes a share by 10 to 60% of itself, and typically moves a centre by 0.1 eV, or by 0.3 for an early metal's d and 0.7 for a metal's p."}, "notes": ["Our DFT code projects the states on free atoms' orbitals, made orthogonal by Löwdin's method, and our own script averages over energy, so counts and shares are approximate.", "A shell's centre is the mean energy of the middle 80% of its filled states, over all its element's atoms, and its marks are the means around their 10% and 90% points. Its count includes its share of the bonds, so a formally empty shell has one too.", "Energies are from the Fermi level, and states are counted down to −12 eV, or −17 for Hf 5d. A shell may have gaps between its marks, so its centre is a mean and needn't be a level. Weight in a distant band can pull a mark far out, and the centre too.", "Densities of states are of both spins, and are converged to about 5%, except beside narrow peaks and in dips. Those at the Fermi level are averaged over about 0.1 eV, so beside a steep edge they take in its tail.", "The rest of the states lies in shells that aren't named, such as most elements' outer s, or in no orbital, as between the atoms. Most metals' empty p shells aren't projected on, so their neighbours' counts and shares take in part of that weight.", "These states are calculated without spin–orbit coupling, which would split Hf 5d and Pt 5d."], "structure": {"cell": {"a": 5.667, "c": 9.258}, "sites": [["Hf", "2a", 0, 0, 0], ["Hf", "2c", "1/3", "2/3", 0.25], ["Pt", "6g", 0.5, 0, 0], ["Pt", "6h", 0.8304, 0.6608, 0.25]], "relaxed_in": "r²SCAN", "starting_structure": "a measured one from the Crystallography Open Database"}, "values": {"filled_shells": {"Hf 5d": {"electrons_per_atom": 2.9, "centre_eV": -4.04, "lower_mark_eV": -6.7, "upper_mark_eV": -1.5}, "Pt 5d": {"electrons_per_atom": 9.0, "centre_eV": -3.86, "lower_mark_eV": -6.2, "upper_mark_eV": -1.5}}, "states_at_the_fermi_level_per_eV_per_atom": 0.089, "mean_states_per_eV_per_atom_in_ranges_from_the_fermi_level": {"−1.5 to 0 eV": 0.54, "−0.3 to 0 eV": 0.13, "0 to 0.3 eV": 0.12, "0 to 1.5 eV": 0.43}, "shares_at_the_fermi_level_percent": {"Pt 5d": 49, "Hf 5d": 13, "the rest": 38}, "states_at_the_fermi_level_per_eV_per_atom_of_its_element": {"Hf 5d": 0.046, "Pt 5d": 0.059}}, "ground_state": {"method": "r²SCAN", "program": "our DFT code", "energy_above_hull_meV_per_atom": 0, "magnetic_order": "none"}, "notes_on_the_results": {"notes": ["Within 1.5 eV of the Fermi level the density of states, per eV and atom and averaged over about 0.1 eV, is highest (1.39) at the upper end of that range. Within 1.5 eV of the Fermi level it is lowest (0.082) at −0.10 eV."]}, "run_times": {"this_property": ["Our DFT code, r²SCAN single point with density of states (16 atoms, 196 k-points, 1,372-point k-mesh for the density of states): 40 s on 16 vCPUs (AMD EPYC)."]}}